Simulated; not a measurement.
{"formula": "Tl3Pr2NdTe6", "space_group": "C2/m", "property": "effective masses", "method": {"name": "r²SCAN+rVV10 without spin–orbit coupling or phonons, as the bare bands' conductivity masses, averaged over each edge's carriers at 300 K", "program": "Our DFT code and BoltzTraP2 26.3.1", "known_error": "We have no test with 4f electrons in the core, and in our tests against HSE06 with spin–orbit coupling, r²SCAN's mean masses were 8% off for the electrons of 12 semiconductors and 13% off for the holes of nine, which were mostly too light."}, "notes": ["A carrier's mass is the harmonic mean over directions.", "The distance to the next band is the least at one k-point, among the states within 0.1 eV of the edge.", "Spin–orbit coupling on its heavy atoms can change the masses markedly.", "Real 4f levels, which are left out, can lie within the gap, and then take the place of a band edge.", "Coordinates of k are in the reciprocal axes of the conventional cell.", "The remaining notes are on the crystal's structure and ground state.", "Pr and Nd are calculated as trivalent, with their 4f electrons held in the core, so those moments and levels are left out. Their PAW files are pslibrary's, regenerated with an added f projector that was set by agreement with VASP.", "Without spin–orbit coupling, a narrow gap in r²SCAN+rVV10 of a compound of Sb, Te, Hg or Tl can be too wide as well as too narrow.", "With spin–orbit coupling a gap in r²SCAN+rVV10 is usually too narrow, so it needn't be nearer the real one than the gap without.", "The ground state's values with spin–orbit coupling are our DFT code's without it, plus the changes that VASP finds in r²SCAN, since our DFT code can't add it with our PAW files that hold 4f electrons in the core."], "caution": "The crystal's structure or ground state is in some doubt; see the notes after the results.", "values": {"electron_mass_mₑ": 0.57, "electron_masses_by_direction_mₑ": {"along a": 0.4, "along b": 0.4, "normal to the ab plane": 3.0}, "electron_density_of_states_mass_mₑ": 2.0, "effective_density_of_conduction_states_at_300_K_per_cm3": 7e+19, "conduction_bottom_at": "zone-boundary point k = (0.5, 0.5, −0.5)", "distance_to_the_next_conduction_band_eV": 0.25, "hole_mass_mₑ": 0.23, "hole_masses_by_direction_mₑ": {"normal to the ab plane": 0.2, "along b": 0.24, "along a": 0.24}, "hole_density_of_states_mass_mₑ": 0.22, "effective_density_of_valence_states_at_300_K_per_cm3": 2.5e+18, "valence_top_at": "zone-boundary point k = (0, 0, 0.5)", "distance_to_the_next_valence_band_eV": 0.89}, "structure": {"cell": {"a": 7.881, "b": 13.651, "c": 8.49, "beta": 108.02}, "sites": [["Tl", "2a", 0, 0, 0], ["Tl", "4g", 0, 0.3328, 0], ["Pr", "4h", 0, 0.1666, 0.5], ["Nd", "2d", 0, 0.5, 0.5], ["Te", "4i", 0.2436, 0, 0.7251], ["Te", "8j", 0.2406, 0.3342, 0.7245]], "relaxed_in": "r²SCAN+rVV10", "starting_structure": "a calculated one from the Alexandria database"}, "ground_state": {"method": "r²SCAN+rVV10", "program": "our DFT code", "energy_above_hull_meV_per_atom": 0, "magnetic_order_without_4f_moments": "none"}, "notes_on_the_results": {"notes": ["The remaining notes are on the crystal's structure and ground state.", "The ground state's band edges weren't searched for again with spin–orbit coupling, so its gap with that may be too wide."]}, "run_times": {"this_property": ["Our DFT code, r²SCAN+rVV10 single point with band energies, 6 runs (12 atoms, 4×4×4 k-mesh): from 16 s (bands at 46 k-points) to 53 s (bands at 320 k-points) on 16 vCPUs (Intel Xeon), summing to 3.6 min.", "BoltzTraP2, band interpolation and Boltzmann transport (12 atoms, 4 bands, 747 irreducible k-points): 28 s on 4 vCPUs (AMD EPYC).", "Together these used 59 vCPU-minutes."]}}